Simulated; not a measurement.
{"formula": "BaSr3F8", "space_group": "Pm-3m", "property": "point defect", "of": {"defect": "interstitial H"}, "method": {"name": "r²SCAN supercell at one k-point, searched from several starting structures in PBEsol, relaxed in VASP, given its energies by single points in our DFT code, corrected for its size, and set against HSE06's band edges", "program": "VASP 6.6.1 for the supercells' structures, with our DFT code for their energies, our DFT code for the band edges and the permittivity, and pydefect 0.10.1 for the correction", "known_error": "Hydrogen's levels were 0.07 eV from measured ones on average in eight semiconductors, though in wide gaps it came out deep where a shallow state is also seen; formation energies were 0.5 eV off for Schottky and Frenkel pairs, nearly all in halides, and a like calculation of neutral oxygen vacancies was 0.8 eV off. All those tests but the oxygen vacancies' had VASP's energies for the supercells, and not our DFT code's. The cells weren't relaxed again in our DFT code, which would usually change the energies only slightly. A capture's relaxation and emission peak are more sensitive to that."}, "notes": ["Charges from +1 to −1 were calculated, in a supercell of 48 atoms whose images lie 10.2 Å apart. There, at one mean-value k-point, away from Γ, VASP relaxed ten defect structures with PBEsol, and then, with r²SCAN, the best at each charge that the defect held. A relaxation stops, often at its first step in the second functional, once it is predicted to gain under 4 meV more in the first or 8 meV in the second, and that gain is counted. One that runs out of steps may have up to 50 meV left. The size correction (after Kumagai and Oba) uses a static permittivity of 7.0.", "Only its likeliest places were calculated, so a lower one may have been missed. Only the nearest neighbours are listed, so longer bonds may be left out. HSE06 often makes so wide a gap too narrow, by a few tenths of an eV or, in the widest, by over 2 eV, so levels may lie further from one edge or both than is given, and one just inside the true gap may be missed. The edges' error also passes into the formation energies of charged states, and of those with a shallow or localised carrier.", "The remaining notes are on the crystal's structure and ground state.", "The gap of a halide in r²SCAN is typically 25 to 35% too narrow, by our tests."], "structure": {"cell": {"a": 5.894}, "sites": [["Ba", "1a", 0, 0, 0], ["Sr", "3c", 0, 0.5, 0.5], ["F", "8g", 0.2574, 0.2574, 0.2574]], "relaxed_in": "r²SCAN", "starting_structure": "a calculated one from the Alexandria database"}, "values": {"host_band_gap_eV": 8.62, "stable_charges": [1, -1], "transition_levels": [{"charges": "+1/-1", "above_valence_band_eV": 5.5, "below_conduction_band_eV": 3.12}], "formation_energy_with_fermi_level_at_valence_band_top_eV": {"+1": -2.93, "0": 3.01, "-1": 8.07}, "formation_energy_with_fermi_level_in_mid_gap_eV": 1.38, "growth_for_these_energies": {"favours_the_defect": "most", "chemical_potentials_from_elements_at_0_K_eV": {"H": -0.71}, "in_equilibrium_with": ["H₂ gas at 1000 K and 1 bar"]}, "capture_of_a_carrier": {"charge_before": -1, "captures": "hole", "zero_phonon_line_eV": 5.06, "relaxation_energy_eV": 1.72, "mean_phonon_energy_meV": 35, "huang_rhys_factor": null, "classical_barrier_to_nonradiative_capture_eV": null, "emission_peak_if_radiative_eV": 3.34, "emission_width_at_300_K_eV": 0.75}}, "ground_state": {"method": "r²SCAN", "program": "our DFT code", "energy_above_hull_meV_per_atom": 14, "magnetic_order": "none"}, "notes_on_the_results": {"notes": ["Aligned by the mean electrostatic potential, HSE06's valence-band top lies 1.02 eV below r²SCAN's, and its conduction-band bottom 0.39 eV above r²SCAN's, whose gap is 7.22 eV with the supercell's settings. Unless it is said below, a deep level stays put while those edges move, so its depth changes by that edge's shift.", "The formation energies and levels are from single points in our DFT code with r²SCAN, at the same k-point, on the structures that VASP relaxed: the perfect cell's and the defect's at charges of +1, 0 and −1. The elements' energies are our DFT code's too, as the chemical potentials are. The structures, the spins, the orbitals that decide which states count and the relaxation that follows a capture are VASP's. So are r²SCAN's own gap and band edges above, and the energy by which the perfect crystal traps a carrier, which therefore compares only roughly with the energies here.", "The level (+1/−1) takes more than one electron at once (negative U), and there the charge 0 lies 0.44 eV higher.", "At a charge of +1, it has 2 F at 1.13 Å. At a charge of −1, it has 8 F at 2.71 Å, 4 Sr at 2.82 Å and 2 Ba at 2.83 Å.", "At a charge of −1 the defect can capture a hole from the valence-band top, which frees 5.06 eV. The atoms then move, by 3.4 amu^½ Å in mass-weighted distance, and give 1.72 eV to phonons, so the emission peaks at 3.34 eV. Of that relaxation, 0.68 eV is the correction for the cell's size, mostly for the ions' polarisation beyond it. The motion and its forces are only those within the cell. By the forces that set off that motion, the phonons' mean energy is 35 meV. That makes the band 0.58 eV wide at half its height in the cold, and 0.75 eV at 300 K. The classical barrier to capture and the Huang–Rhys factor are too sensitive to the small forces that were left on the initial structure to be given. Any error in HSE06's gap passes into these energies. This capture is at the level (0/−1), 5.06 eV above the valence-band top and 3.57 eV below the conduction-band bottom. That isn't among the levels above, since the state at a charge of 0 misses being stable by 0.44 eV where it comes nearest. In that state, with one unpaired electron and 73% of the atoms' spin on one H, it has 8 F at 2.60 Å, 2 Ba at 2.95 Å and 4 Sr at 2.95 Å. Stiff modes rule the phonons' mean energy, so a Huang–Rhys factor made from it would be a lower bound. The hole is taken from its band's edge, though by this method it first traps itself in this crystal, by 1.59 eV, which would lower the zero-phonon line by as much. In our tests in GaN, this method's emission peaks were 0.15 to 0.9 eV too low.", "H₂ is taken as no richer than at 1000 K and 1 bar, and all else is at 0 K. Steam and hydrogen's other gaseous compounds are counted only as solids at 0 K, so in a crystal that hydrogen reduces easily the true formation energy is higher. With the Fermi level less than 2.93 eV above the valence-band top, or less than 0.55 eV below the conduction-band bottom, its energy is below zero, so it would form until it had pushed the Fermi level back."]}, "run_times": {"this_property": ["Our DFT code, r²SCAN single point (12 atoms, 54 k-points): 6 s on 4 vCPUs (AMD EPYC).", "Our DFT code, HSE06 single point (12 atoms, 32 k-points): 12 s on 16 vCPUs (AMD EPYC).", "Our DFT code, r²SCAN single point with band energies (12 atoms, 5×5×5 k-mesh, bands at 4 k-points): 7 s on 4 vCPUs (AMD EPYC).", "Our DFT code, r²SCAN DFPT Γ-point phonons, permittivity and Born charges with their ground state (12 atoms, 54 k-points, further k-points of its own for the field's response): 15 s on 16 vCPUs (AMD EPYC).", "pydefect, finite-size charge corrections, 11 runs: 2 to 3 s each on 4 vCPUs (AMD EPYC), summing to 29 s.", "Our DFT code, r²SCAN single point, 4 runs (1 k-point): from 15 s (48 atoms) to 36 s (49 atoms, spin-polarised) on 4 vCPUs (Intel Xeon), summing to 86 s.", "Its runs, timed or not, include those on the perfect crystal, and any on an element, but not those behind its hull of competing phases."]}}